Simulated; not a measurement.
{"formula": "KCrHfS4", "space_group": "P2/m", "property": "relaxed structure and formation energy", "method": {"name": "r²SCAN", "program": "dft", "known_error": "On compounds other than oxides and halides in our tests, it missed measured formation enthalpies by 0.06 eV per atom and volumes by 1.6% on average. Its competing phases and elements may have used any of our builds. Put on one zero, their energies agreed within 0.13 meV per atom in nine of ten, but about one magnetic run in fifty ended in another state."}, "notes": ["A learned potential took the relaxation's first steps, and DFT finished it. No distortion of lower symmetry was looked for, except any that an order of spins or orbitals brings, so the crystal may be unstable against one.", "The values with spin–orbit coupling rest on a further run, with no atom moved and the spins started along c. All the others leave it out.", "The hull is built from a list of measured and predicted phases of these elements, in the same method. Most of those were relaxed by a learned potential and then loosely by DFT, which in a few left the potential's cell as it was.", "In our tests the cohesive energies of 22 transition metals missed by 0.4 eV per atom on average, and a compound carries its elements' errors in proportion.", "A label such as S1 counts that element's sites, in the structure's order.", "Its gap is called direct or indirect in the zone of the magnetic cell, which is twice as large as the crystal's primitive cell and folds its bands.", "r²SCAN can choose the wrong magnetic order, or give one to a crystal that really has none."], "caution": "Some of these results are doubtful; see the notes after them.", "structure": {"cell": {"a": 6.136, "b": 3.641, "c": 7.65, "beta": 91.79}, "sites": [["K", "1a", 0, 0, 0], ["Cr", "1c", 0, 0, 0.5], ["Hf", "1h", 0.5, 0.5, 0.5], ["S", "2m", 0.3336, 0, 0.6853], ["S", "2n", 0.1456, 0.5, 0.3227]], "relaxed_in": "r²SCAN", "before_relaxation": {"source": "a calculated one, made by putting other elements into a structure from the Materials Project or the Crystallography Open Database and relaxing it with the learned potential PET-OMat", "space_group": "P2/m", "cell": {"a": 6.112, "b": 3.639, "c": 7.708, "beta": 91.76}, "sites": [["K", "1a", 0, 0, 0], ["Cr", "1c", 0, 0, 0.5], ["Hf", "1h", 0.5, 0.5, 0.5], ["S", "2m", 0.3333, 0, 0.6853], ["S", "2n", 0.1436, 0.5, 0.3236]]}}, "values": {"formation_energy_eV_per_atom": -1.553, "energy_above_hull_meV_per_atom": 0, "cohesive_energy_eV_per_atom": 4.77, "band_gap_eV": 1.67, "gap_is_direct": false, "least_direct_gap_eV": 1.7, "density_g_per_cm3": 3.87, "volume_Å3_per_atom": 24.41, "magnetic_order": "antiferromagnetic", "kind_of_order_is_decided_in_this_method": true, "net_moment_μB_per_formula_unit": 0.0, "formation_energy_with_spin_orbit_eV_per_atom": -1.552, "band_gap_with_spin_orbit_eV": 1.66, "dimensions_of_bonding": 3, "is_polar": false, "nearest_neighbours_Å": {"Cr–S": 2.45, "Hf–S": 2.53, "K–S": 3.17}, "neighbours": {"K": "6 S (4 at 3.17 and 2 at 3.21 Å)", "Cr": "6 S at 2.45 Å [CrS₆ octahedron, angles 84 to 96°]", "Hf": "6 S (2 at 2.53 and 4 at 2.54 Å) [HfS₆ octahedron, angles 87 to 93°]", "S1": "1 Cr at 2.45 Å, 2 Hf at 2.54 Å and 1 K at 3.21 Å", "S2": "2 Cr at 2.45 Å, 1 Hf at 2.53 Å and 2 K at 3.17 Å"}, "shortest_distances_of_other_pairs_Å": {"Cr–Hf": 3.57, "K–K": 3.64, "Cr–Cr": 3.64, "Hf–Hf": 3.64, "K–Cr": 3.83}, "lowest_mixture_of_other_formulas": [{"formula": "K2Hf3S7", "space_group": "P-1", "share_of_atoms": 0.571, "formation_energy_eV_per_atom": -1.81, "structure_is_from": "our own calculations"}, {"formula": "KCr3S5", "space_group": "C2/m", "share_of_atoms": 0.429, "formation_energy_eV_per_atom": -1.182, "structure_is_from": "the Materials Project"}], "energy_above_that_mixture_meV_per_atom": -13}, "notes_on_the_results": {"notes": ["Through its 6 S, Cr shares edges with 2 Cr and 4 Hf. Through its 6 S, Hf shares edges with 4 Cr and 2 Hf. That count leaves out K.", "The formation energy is relative to bcc K, antiferromagnetic bcc Cr, hcp Hf and orthorhombic S₈.", "Another structure of this formula, one built by analogy with a form of KCrSnS₄, in space group Pm, lies 2 meV per atom above the crystal, which counts as a tie, and has nearly the same volume.", "Without a U, the gap in r²SCAN of a compound with moments on an open d shell can be several times too narrow."]}, "run_times": {"relaxation_and_ground_state": ["r²SCAN single point, 15 runs: from 5 s (7 atoms, 40 k-points, light settings) to 33 s (28 atoms, 8 k-points, spin-polarised, light settings) on 4 vCPUs (Intel Xeon), summing to 3.4 min.", "r²SCAN single point (14 atoms, 108 k-points, spin-polarised): 10 s on 16 vCPUs (AMD EPYC).", "r²SCAN relaxation (7 atoms, 60 k-points, spin-polarised, 5 steps): 10 s on 16 vCPUs (AMD EPYC).", "r²SCAN single point with band energies, 2 runs (14 atoms, 108 k-points, spin-polarised): 17 s (bands at 22 k-points) and 22 s (bands at 89 k-points) on 16 vCPUs (AMD EPYC).", "r²SCAN single point with band energies (14 atoms, 20 k-points, bands at 12 k-points, spin-polarised): 26 s on 4 vCPUs (Intel Xeon).", "r²SCAN+SOC single point with band energies (14 atoms, 20 k-points, bands at 12 k-points): 17 s on 16 vCPUs (AMD EPYC).", "Together these used 35 vCPU-minutes."]}}